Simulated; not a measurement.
{"formula": "IrPt2Zn3", "space_group": "Cmmm", "property": "Bader charges", "method": {"name": "r²SCAN, with Bader's analysis of the density", "program": "our DFT code", "known_error": "In our tests on over 100 crystals, our DFT code's and VASP's mean charges of an element differed by 0.01 e in the median, and by about 0.3 e at most, in perchlorates, where our DFT code's match a calculation with all the electrons."}, "notes": ["Sites are numbered by element in the order of the structure's list, and are given only where an element's atoms differ by 0.05 e or more.", "A Bader charge is not an oxidation state: in a salt it's usually smaller, and in an alloy it also counts how the atoms share the space.", "Our own script averages the atoms' charges, and gives any maximum of the density on a bond between two like atoms of a non-metal or metalloid to those atoms.", "Electrons between the atoms, as in an electride, count as an atom's unless the density has a maximum there.", "The values leave out spin–orbit coupling."], "values": {"mean_charges_e": {"Ir": -0.67, "Pt": -0.66, "Zn": 0.66}, "charges_of_unlike_sites_e": {"Pt1": -0.69, "Pt2": -0.62, "Pt3": -0.67}, "mean_basin_volumes_Å3": {"Ir": 17.9, "Pt": 18.1, "Zn": 9.7}}, "structure": {"cell": {"a": 4.28, "b": 12.84, "c": 6.055}, "sites": [["Ir", "4i", 0, 0.3339, 0], ["Pt", "2a", 0, 0, 0], ["Pt", "2d", 0, 0, 0.5], ["Pt", "4j", 0, 0.3348, 0.5], ["Zn", "4l", 0, 0.5, 0.2452], ["Zn", "8n", 0, 0.1681, 0.2453]], "relaxed_in": "r²SCAN", "starting_structure": "a calculated one from the Alexandria database"}, "ground_state": {"method": "r²SCAN", "program": "our DFT code", "energy_above_hull_meV_per_atom": 13, "magnetic_order": "none"}, "run_times": {"this_property": ["Our DFT code, r²SCAN single point with Bader charges (12 atoms, 540 k-points): 51 s on 4 vCPUs (Intel Xeon)."]}}